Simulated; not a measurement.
{"formula": "Sr8CuAu2", "space_group": "C2/m", "property": "plasma frequency and Fermi velocity", "method": {"name": "r²SCAN", "program": "The DFT code and BoltzTraP2 26.3.1", "known_error": "In our tests on 28 metals, its plasma frequencies missed the measured ones by 13% in the median and were mostly too high, most of all in the magnets Fe and FeSn, at 1.7 and 2.6 times the measured."}, "notes": ["BoltzTraP2 interpolated the bands from 2570 irreducible k-points. The sums over the Fermi surface are at 300 K, without spin–orbit coupling. The plasma frequency is Drude's, unscreened. All electrons are taken to have one mean free path λ, which isn't calculated. Correlations that make electrons heavier are left out."], "structure": {"cell": {"a": 13.49, "b": 9.695, "c": 7.524, "beta": 107.7}, "sites": [["Sr", "4i", 0.1351, 0, 0.7462], ["Sr", "4i", 0.4227, 0, 0.2334], ["Sr", "8j", 0.1472, 0.2075, 0.2542], ["Cu", "2a", 0, 0, 0], ["Au", "4i", 0.3125, 0, 0.5486]], "relaxed_in": "r²SCAN", "starting_structure": "a calculated one from the Alexandria database"}, "values": {"plasma_frequency_eV": 2.33, "rms_fermi_velocity_1e5_m_per_s": 3.27, "resistivity_times_mean_free_path_1e-16_ohm_m2": 31.5, "lowest_plasma_frequency_eV": 1.96, "highest_plasma_frequency_eV": 2.8, "resistivity_times_mean_free_path_along_best_axis_1e-16_ohm_m2": 23.0, "resistivity_times_mean_free_path_along_worst_axis_1e-16_ohm_m2": 43.3}, "ground_state": {"method": "r²SCAN", "program": "dft", "energy_above_hull_meV_per_atom": 45, "magnetic_order": "none"}, "notes_on_the_results": {"notes": ["The plasma frequency is 2.80 eV along c, 2.16 normal to the bc plane and 1.96 along b, with a root mean square of 2.33. On their own k-mesh, these sums have 0.83 states per eV and atom at the Fermi level.", "The resistivity times λ is 23.0 × 10⁻¹⁶ Ω m² at 2° from c, 35.0 at 2° from the normal to the bc plane and 43.3 along b, with a harmonic mean of 31.5."]}, "run_times": {"this_property": ["r²SCAN single point with band energies, 10 runs (11 atoms, 105 k-points): from 17 s (bands at 54 k-points) to 76 s (bands at 1,285 k-points) on 16 vCPUs (AMD EPYC), summing to 6.6 min.", "BoltzTraP2, band interpolation and Boltzmann transport, 5 runs (11 atoms, 8 bands): from 3 s (54 irreducible k-points) to 29 s (2,570 irreducible k-points) on 4 vCPUs (Intel Xeon), summing to 43 s.", "Together these used 1.8 vCPU-hours."]}}